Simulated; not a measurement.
{"formula": "CoCrTe6", "space_group": "R-3", "property": "Bader charges", "method": {"name": "r²SCAN, with Bader's analysis of the density", "program": "our DFT code", "known_error": "In our tests on over 100 crystals, our DFT code's and VASP's mean charges of an element differed by 0.01 e in the median, and by about 0.3 e at most, in perchlorates, where our DFT code's match a calculation with all the electrons."}, "notes": ["A Bader charge is not an oxidation state: in a salt it's usually smaller, and in an alloy it also counts how the atoms share the space.", "Our own script averages the atoms' charges, and gives any maximum of the density on a bond between two like atoms of a non-metal or metalloid to those atoms.", "Electrons between the atoms, as in an electride, count as an atom's unless the density has a maximum there.", "The values leave out spin–orbit coupling.", "The remaining notes are on the crystal's structure and ground state.", "r²SCAN can give a metal moments that are too large, or that the real one lacks, and can choose the wrong order."], "structure": {"cell": {"a": 6.732, "c": 15.552}, "sites": [["Co", "3a", 0, 0, 0], ["Cr", "3b", 0, 0, 0.5], ["Te", "18f", 0.0045, 0.3673, 0.42]], "relaxed_in": "r²SCAN", "starting_structure": "a calculated one from the Alexandria database"}, "values": {"mean_charges_e": {"Co": 0.13, "Cr": 0.92, "Te": -0.18}, "mean_basin_volumes_Å3": {"Co": 12.2, "Cr": 13.3, "Te": 29.7}}, "ground_state": {"method": "r²SCAN", "program": "our DFT code", "energy_above_hull_meV_per_atom": 138, "magnetic_order": "antiferromagnetic"}, "run_times": {"this_property": ["Our DFT code, r²SCAN single point with Bader charges (16 atoms, 240 k-points, spin-polarised): 78 s on 16 vCPUs (AMD EPYC)."]}}